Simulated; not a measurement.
{"formula": "MgBeSn2As4", "space_group": "I-4", "property": "point defect", "of": {"defect": "As vacancy"}, "method": {"name": "r²SCAN+rVV10 supercell at one k-point, searched from several starting structures in PBEsol, corrected for its size, and set against HSE06's band edges", "program": "VASP 6.6.1, with our DFT code for the band edges and the permittivity, and pydefect 0.10.1 for the correction", "known_error": "Seven anion vacancies' levels were 0.6 eV from measured ones on average; formation energies were 0.5 eV off for Schottky and Frenkel pairs, nearly all in halides, and a like calculation of neutral oxygen vacancies was 0.8 eV off."}, "notes": ["Charges from +3 to −1 were calculated, in a supercell of 48 atoms whose images lie 10.9 Å apart. There, at one mean-value k-point, away from Γ, VASP relaxed twelve defect structures with PBEsol, and then, with r²SCAN+rVV10, the best at each charge that the defect held. A relaxation stops, often at its first step in the second functional, once it is predicted to gain under 4 meV more in the first or 8 meV in the second, and that gain is counted. One that runs out of steps may have up to 50 meV left. The size correction (after Kumagai and Oba) uses a static permittivity of 13.0 to 13.3 by axis.", "The remaining notes are on the crystal's structure and ground state.", "With spin–orbit coupling a gap in r²SCAN+rVV10 is usually too narrow, so it needn't be nearer the real one than the gap without."], "caution": "Some of these results are doubtful; see the notes after them.", "values": {"host_band_gap_eV": 1.27, "stable_charges": [1, 0, -1], "transition_levels": [{"charges": "+1/0", "above_valence_band_eV": 0.15, "below_conduction_band_eV": 1.12}, {"charges": "0/-1", "above_valence_band_eV": 0.49, "below_conduction_band_eV": 0.78}], "formation_energy_with_fermi_level_at_valence_band_top_eV": {"+1": 1.47, "0": 1.62, "-1": 2.1}, "formation_energy_with_fermi_level_in_mid_gap_eV": 1.47, "growth_for_these_energies": {"favours_the_defect": "most", "chemical_potentials_from_elements_at_0_K_eV": {"As": -0.23}, "in_equilibrium_with": ["the phases into which the crystal would decompose, in its place", "elemental Sn", "solid MgSnAs₂ from the Materials Project", "solid Mg₃As₂ from the Materials Project"]}, "opposite_growth": {"chemical_potentials_from_elements_at_0_K_eV": {"As": -0.03}, "in_equilibrium_with": ["the phases into which the crystal would decompose, in its place", "solid MgSnAs₂ from the Materials Project", "solid MgAs₄ from the Materials Project", "solid SnAs₃ (structure by analogy)"], "adds_to_formation_energy_eV": 0.2}, "unpaired_electrons": {"+1": 0, "0": 1, "-1": 0}, "capture_of_a_carrier": {"charge_before": 0, "captures": "electron", "zero_phonon_line_eV": 0.78, "relaxation_energy_eV": 0.24, "mean_phonon_energy_meV": 22, "huang_rhys_factor": 10.8, "classical_barrier_to_nonradiative_capture_eV": 0.31, "emission_peak_if_radiative_eV": 0.54, "emission_width_at_300_K_eV": 0.27}}, "structure": {"cell": {"a": 5.787, "c": 11.729}, "sites": [["Mg", "2a", 0, 0, 0], ["Be", "2c", 0, 0.5, 0.25], ["Sn", "2b", 0, 0, 0.5], ["Sn", "2d", 0, 0.5, 0.75], ["As", "8g", 0.2217, 0.273, 0.1341]], "relaxed_in": "r²SCAN+rVV10", "starting_structure": "a calculated one from the Open Quantum Materials Database"}, "ground_state": {"method": "r²SCAN+rVV10", "program": "our DFT code", "energy_above_hull_meV_per_atom": 23, "magnetic_order": "none"}, "notes_on_the_results": {"notes": ["Aligned by the mean electrostatic potential, HSE06's valence-band top lies 0.18 eV below r²SCAN+rVV10's, and its conduction-band bottom 0.17 eV above r²SCAN+rVV10's, whose gap is 0.91 eV with the supercell's settings. These values leave out spin–orbit coupling, which narrows the ground state's gap by 0.10 eV. Unless it is said below, a deep level stays put while those edges move, so its depth changes by that edge's shift.", "At a charge of +1, its nearest Be (at first 2.28 Å away) moves about 0.55 Å outwards, its nearest Mg (at first 2.57 Å away) moves about 0.25 Å inwards, and its 2 nearest Sn (at first 2.61 to 2.63 Å away) move by up to 0.3 Å inwards. At a charge of 0, with one unpaired electron and 55% of the atoms' spin on two Sn and one As, its nearest Be (at first 2.28 Å away) moves about 0.55 Å outwards, its nearest Mg (at first 2.57 Å away) moves about 0.45 Å inwards, and its 2 nearest Sn (at first 2.61 to 2.63 Å away) move by 0.1 to 0.4 Å inwards. At a charge of −1, its nearest Be (at first 2.28 Å away) moves about 0.55 Å outwards, its nearest Mg (at first 2.57 Å away) moves about 0.6 Å inwards, and its 2 nearest Sn (at first 2.61 to 2.63 Å away) move about 0.3 Å inwards.", "These energies put the crystal 23 meV per atom above its competing phases of other formulas, which is within the functional's error, so it is taken as level with them, which narrows the chemical potentials' range or fixes them.", "At a charge of 0 the defect can capture an electron from the conduction-band bottom, which frees 0.78 eV. The atoms then move, by 3.4 amu^½ Å in mass-weighted distance, and give 0.24 eV to phonons, so the emission peaks at 0.54 eV. Of that relaxation, 0.03 eV is the correction for the cell's size, mostly for the ions' polarisation beyond it. The motion and its forces are only those within the cell. By the forces that set off that motion, the phonons' mean energy is 22 meV, and so the Huang–Rhys factor is 11. That makes the band 0.17 eV wide at half its height in the cold, and 0.27 eV at 300 K. The two states' parabolas cross 0.31 eV up, which is the classical barrier to capture without light. Any error in HSE06's gap passes into these energies. Stiff modes rule the phonons' mean energy, so the Huang–Rhys factor is a lower bound. In our tests in GaN, this method's emission peaks were 0.15 to 0.9 eV too low.", "The level (+1/0) lies inside r²SCAN's own valence band, and would leave the gap if it moved with that edge to HSE06's.", "The remaining notes are on the crystal's structure and ground state.", "At its size, the gap in r²SCAN+rVV10 is typically 20 to 40% too narrow, by our tests, and can be under half the real one."]}, "run_times": {"this_property": ["Our DFT code, r²SCAN single point, 2 runs (8 atoms): 7 s (200 k-points) and 8 s (4×4×4 k-mesh) on 4 vCPUs.", "Our DFT code, r²SCAN single point with band energies, 2 runs (8 atoms, 128 k-points): 10 s (bands at 8 k-points) and 16 s (bands at 97 k-points) on 4 vCPUs.", "Our DFT code, HSE06 single point with band energies (8 atoms, 75 k-points, bands at 2 k-points): 49 s on 16 vCPUs (AMD EPYC).", "Our DFT code, r²SCAN single point with band energies (8 atoms, 5×5×5 k-mesh, bands at 4 k-points): 8 s on 4 vCPUs (Intel Xeon 6975P-C).", "Our DFT code, r²SCAN DFPT Γ-point phonons, permittivity and Born charges with their ground state (8 atoms, 128 k-points, 9×9×9 k-mesh for the density and further k-points of its own for the field's response): 9.2 min on 4 vCPUs (Intel Xeon Platinum 8259CL).", "pydefect, finite-size charge corrections, 13 runs: 2 to 3 s each on 4 vCPUs (AMD EPYC), summing to 32 s.", "Its runs, timed or not, include those on the perfect crystal, and any on an element, but not those behind its hull of competing phases."]}}